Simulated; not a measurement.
{"formula": "SrNiIr2Ga4", "space_group": "R-3m", "property": "optical response and colour of a metal", "method": {"name": "r²SCAN", "program": "dft", "known_error": "In our tests on 21 metals, its reflectance near 633 nm missed the measured one by 4 percentage points in the median, but by 19 to 28 in copper, TiN and AuAl₂, and in an earlier test by 38 in VN."}, "notes": ["The spectrum is that of independent particles, without local fields or spin–orbit coupling. The free electrons' damping isn't calculated, but taken as 0.1 eV. The transitions between bands are smeared by 0.1 eV, and their lifetimes, which would smooth peaks and dips, are left out.", "A reflectance is a flat surface's at normal incidence, and the colour is that of its mirror reflection in daylight. They and ε are means over polarisations. The film is free-standing and has that mean ε, and the sunlight is AM1.5G. The sphere is far smaller than the wavelength, and a value for a range is a mean over photon energy.", "The lowest plasmon is taken as the first energy at which ε₁ rises through zero with an ε₂ under 2, or under 5 if that zero is sharp. The strongest peak of energy loss can lie far higher. Over 8 eV ε₁ often grazes zero, so the plasmon can be many eV wide, and another zero could have counted. Its energy hasn't been tested against measurement."], "values": {"unscreened_plasma_energy_of_free_electrons_eV": 4.57, "least_unscreened_plasma_energy_over_polarisations_eV": 1.83, "polarisation_of_plasmon_and_onset": "across c", "lowest_plasmon_eV": 15.09, "interband_onset_eV": null, "reflectance_percent": {"450 nm": 47, "550 nm": 53, "633 nm": 62, "650 nm": 61}, "permittivity_at_633_nm": {"ε1": -7.2, "ε2": 19}, "interband_ε2": {"0.5 eV": 52, "0.75 eV": 27, "1 eV": 23, "1.25 eV": 24, "1.5 eV": 22, "2 eV": 17, "3 eV": 9.0, "5 eV": 5.5}, "plasmonic_quality_−ε1/ε2_at_633_nm": 0.38, "colour_CIELAB": {"L*": 79, "a*": 6, "b*": 8, "C*": 10}, "sunlight_absorbed_by_an_opaque_piece_percent": 42, "daylight_through_a_10_nm_film_percent": 33, "width_of_hyperbolic_range_eV": 0.0, "absorption_of_a_small_sphere_in_water_um2_per_um3": {"400 to 700 nm": 21, "700 to 1350 nm": 5.1}, "mean_interband_ε2_from_800_to_2500_nm": 27}, "structure": {"cell": {"a": 4.2, "c": 27.467}, "sites": [["Sr", "3a", 0, 0, 0], ["Ni", "3b", 0, 0, 0.5], ["Ir", "6c", 0, 0, 0.2272], ["Ga", "6c", 0, 0, 0.1345], ["Ga", "6c", 0, 0, 0.409]], "relaxed_in": "r²SCAN", "starting_structure": "a calculated one from the Alexandria database"}, "ground_state": {"method": "r²SCAN", "program": "dft", "energy_above_hull_meV_per_atom": 72, "magnetic_order": "none"}, "notes_on_the_results": {"notes": ["The free electrons' plasma energy is 4.57 eV (5.4 across c and 1.8 along c). The plasmon is given for light polarised across c, where the crystal conducts best. That polarisation's ε₁ first rises through zero at 4.29 eV, but with an ε₂ of 5.5 that is too damped to count as a plasmon. The lowest zero that is sharp, or has little loss, is the plasmon at 15.09 eV.", "Up to 8 eV, the mean ε₂ of the transitions between bands has a local peak of 10 at 7.5 eV. For light polarised across c, the ε₂ of the transitions between bands is already over 1 at 0.3 eV, the lowest energy that is looked at, so no onset is given. A clear window, in which it stays under 1 just above the plasmon, is looked for only where the plasmon lies under 5 eV.", "At 633 nm, depending on the polarisation, it reflects 65% across c and 55% along c, a contrast of 9 points by the unrounded values.", "Between 0.5 and 5 eV, a small sphere of it in water absorbs with its most prominent peak at 3.91 eV, where its cross-section for each volume is 56 μm² per μm³ and ε is −1.5 + 5.8i for the polarisation that absorbs most. The sphere's plasmon needs ε₁ near −3.5 and a small ε₂.", "From 2.36 eV to 4.29 eV, ε₁ is negative for one polarisation and positive for another, and that is the widest of several such stretches. But to count as hyperbolic it has to be larger in size than ε₂ in both, and no such range is 0.05 eV wide. Within that stretch it comes nearest at 3.58 eV, where ε is −2.9 + 8.3i across c and 2.6 + 7.6i along c."]}, "run_times": {"this_property": ["r²SCAN single point with independent-particle optics (8 atoms, 512 k-points, 120 bands, k·p interpolation between the k-points): 88 s on 4 vCPUs (Intel Xeon)."]}}